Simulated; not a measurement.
{"formula": "BaPdPtSn2", "space_group": "I-4m2", "property": "Bader charges", "method": {"name": "r²SCAN, with Bader's analysis of the density", "program": "our DFT code", "known_error": "In our tests on over 100 crystals, our DFT code's and VASP's mean charges of an element differed by 0.01 e in the median, and by about 0.3 e at most, in perchlorates, where our DFT code's match a calculation with all the electrons."}, "notes": ["A Bader charge is not an oxidation state: in a salt it's usually smaller, and in an alloy it also counts how the atoms share the space.", "Our own script averages the atoms' charges, and gives any maximum of the density on a bond between two like atoms of a non-metal or metalloid to those atoms.", "Electrons between the atoms, as in an electride, count as an atom's unless the density has a maximum there.", "The values leave out spin–orbit coupling."], "caution": "The crystal's structure or ground state is in some doubt; see the notes after the results.", "structure": {"cell": {"a": 4.789, "c": 11.073}, "sites": [["Ba", "2a", 0, 0, 0], ["Pd", "2c", 0, 0.5, 0.25], ["Pt", "2d", 0, 0.5, 0.75], ["Sn", "4e", 0, 0, 0.3569]], "relaxed_in": "r²SCAN", "starting_structure": "a calculated one from the Alexandria database"}, "values": {"mean_charges_e": {"Ba": 1.34, "Pd": -0.68, "Pt": -1.12, "Sn": 0.23}, "mean_basin_volumes_Å3": {"Ba": 27.0, "Pd": 23.2, "Pt": 27.0, "Sn": 24.9}}, "ground_state": {"method": "r²SCAN", "program": "our DFT code", "energy_above_hull_meV_per_atom": 68, "magnetic_order": "none"}, "notes_on_the_results": {"notes": ["The remaining notes are on the crystal's structure and ground state.", "The crystal lies 68 meV per atom above another structure of this formula, one built by analogy with a form of BaPtAuSn₂, in space group P4/nmm."]}, "run_times": {"this_property": ["Our DFT code, r²SCAN single point with Bader charges (5 atoms, 864 k-points): 23 s on 4 vCPUs (AMD EPYC)."]}}